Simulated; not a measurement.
{"formula": "Hf2As2TeS", "space_group": "Imm2", "property": "Bader charges", "method": {"name": "r²SCAN, with Bader's analysis of the density", "program": "our DFT code", "known_error": "In our tests on over 100 crystals, our DFT code's and VASP's mean charges of an element differed by 0.01 e in the median, and by about 0.3 e at most, in perchlorates, where our DFT code's match a calculation with all the electrons."}, "notes": ["Sites are numbered by element in the order of the structure's list, and are given only where an element's atoms differ by 0.05 e or more.", "A Bader charge is not an oxidation state: in a salt it's usually smaller, and in an alloy it also counts how the atoms share the space.", "Our own script averages the atoms' charges, and gives any maximum of the density on a bond between two like atoms of a non-metal or metalloid to those atoms.", "Electrons between the atoms, as in an electride, count as an atom's unless the density has a maximum there.", "The values leave out spin–orbit coupling."], "caution": "The crystal's structure or ground state is in some doubt; see the notes after the results.", "structure": {"cell": {"a": 3.655, "b": 5.295, "c": 12.919}, "sites": [["Hf", "2a", 0, 0, 0], ["Hf", "2a", 0, 0, 0.255], ["As", "4d", 0, 0.239, 0.6241], ["Te", "2b", 0, 0.5, 0.3322], ["S", "2b", 0, 0.5, 0.907]], "relaxed_in": "r²SCAN", "starting_structure": "a calculated one from the Open Quantum Materials Database"}, "values": {"mean_charges_e": {"Hf": 1.82, "As": -0.87, "Te": -0.76, "S": -1.14}, "charges_of_unlike_sites_e": {"Hf1": 1.79, "Hf2": 1.85}, "mean_basin_volumes_Å3": {"Hf": 13.5, "As": 23.3, "Te": 27.7, "S": 23.7}}, "ground_state": {"method": "r²SCAN", "program": "our DFT code", "energy_above_hull_meV_per_atom": 99, "magnetic_order": "none"}, "notes_on_the_results": {"notes": ["The remaining notes are on the crystal's structure and ground state.", "The ground state's bands, in r²SCAN, touch or overlap only slightly, and that functional can close a real gap."]}, "run_times": {"this_property": ["Our DFT code, r²SCAN single point with Bader charges (6 atoms, 768 k-points): 52 s on 4 vCPUs (Intel Xeon)."]}}